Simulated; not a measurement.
{"formula": "MnPt3Zn", "space_group": "C2/c", "property": "orbital make-up of the electronic states", "method": {"name": "r²SCAN, with Löwdin's projections of the states", "program": "our DFT code", "known_error": "In our tests on 61 crystals, our DFT code and VASP agreed within 0.05 eV on a centre and 1 point on a share nine times in ten, but another choice of orbitals often changes a share by 10 to 60% of itself, and typically moves a centre by 0.1 eV, or by 0.3 for an early metal's d and 0.7 for a metal's p."}, "notes": ["Our DFT code projects the states on free atoms' orbitals, made orthogonal by Löwdin's method, and our own script averages over energy, so counts and shares are approximate.", "A shell's centre is the mean energy of the middle 80% of its filled states, over all its element's atoms, and its marks are the means around their 10% and 90% points. Its count includes its share of the bonds, so a formally empty shell has one too.", "In our tests against measurement (in arXiv:1505.05245 and arXiv:2007.11150), r²SCAN put the d states of Zn and Cd 1.6 to 3.2 eV too high.", "Energies are from the Fermi level, and states are counted down to −12 eV, or −17 for Zn 3d. A shell may have gaps between its marks, so its centre is a mean and needn't be a level. Weight in a distant band can pull a mark far out, and the centre too.", "Densities of states are of both spins, and are converged to about 5%, except beside narrow peaks and in dips. Those at the Fermi level are averaged over about 0.1 eV, so beside a steep edge they take in its tail.", "The rest of the states lies in shells that aren't named, such as most elements' outer s, or in no orbital, as between the atoms. Most metals' empty p shells aren't projected on, so their neighbours' counts and shares take in part of that weight.", "These states are calculated without spin–orbit coupling, which would split Pt 5d.", "The remaining notes are on the crystal's structure and ground state.", "r²SCAN can give a metal moments that are too large, or that the real one lacks, and can choose the wrong order."], "caution": "The crystal's structure or ground state is in some doubt; see the notes after the results.", "values": {"filled_shells": {"Mn 3d": {"electrons_per_atom": 5.5, "centre_eV": -3.12, "lower_mark_eV": -5.2, "upper_mark_eV": -1.2}, "Pt 5d": {"electrons_per_atom": 9.1, "centre_eV": -3.35, "lower_mark_eV": -5.8, "upper_mark_eV": -1.1}, "Zn 3d": {"electrons_per_atom": 10.0, "centre_eV": -7.36, "lower_mark_eV": -7.6, "upper_mark_eV": -6.2}}, "states_at_the_fermi_level_per_eV_per_atom": 0.46, "mean_states_per_eV_per_atom_in_ranges_from_the_fermi_level": {"−1.5 to 0 eV": 0.81, "−0.3 to 0 eV": 0.4, "0 to 0.3 eV": 0.46, "0 to 1.5 eV": 0.37}, "shares_at_the_fermi_level_percent": {"Pt 5d": 60, "Mn 3d": 11, "the rest": 29}, "states_at_the_fermi_level_per_eV_per_atom_of_its_element": {"Mn 3d": 0.25, "Pt 5d": 0.46, "Zn 3d": 0.009}}, "structure": {"cell": {"a": 4.629, "b": 14.251, "c": 4.632, "beta": 105.61}, "sites": [["Mn", "4e", 0, 0.1486, 0.25], ["Pt", "4e", 0, 0.5572, 0.25], ["Pt", "4e", 0, 0.7499, 0.25], ["Pt", "4e", 0, 0.9431, 0.25], ["Zn", "4e", 0, 0.3521, 0.25]], "relaxed_in": "r²SCAN", "starting_structure": "a calculated one from the Alexandria database"}, "ground_state": {"method": "r²SCAN", "program": "our DFT code", "energy_above_hull_meV_per_atom": 74, "magnetic_order": "antiferromagnetic"}, "notes_on_the_results": {"notes": ["Within 1.5 eV of the Fermi level the density of states, per eV and atom and averaged over about 0.1 eV, is highest (1.21) at −1.40 eV. Within 1.5 eV of the Fermi level it is lowest (0.28) at +0.95 eV.", "The remaining notes are on the crystal's structure and ground state.", "In its magnetic order, a distortion strains the crystal by up to 0.2%, which is averaged out in the structure that is given."]}, "run_times": {"this_property": ["Our DFT code, r²SCAN single point with density of states (20 atoms, 175 k-points, 972-point k-mesh for the density of states, spin-polarised): 5.1 min on 16 vCPUs (AMD EPYC)."]}}